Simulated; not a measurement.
{"property": "core-level binding energies and their shifts (XPS)", "surface": "amorphous HfO₂ with 6.7 OH per nm²", "species": "What this step leaves on the surface.", "step": "First ligand exchange, on amorphous HfO₂ with 6.7 OH per nm²: ZrCp(NMe₂)₃ binds at O–H and loses NMe₂ as HNMe₂", "equation": "O–H* + ZrCp(NMe₂)₃ → O–Zr(C₅H₅)(NMe₂)₂* + HNMe₂", "notation": "A star marks what is bound to the surface. Cp is cyclopentadienyl and NMe₂ is dimethylamido.", "molecules": ["ZrCp(NMe₂)₃, (cyclopentadienyl)tris(dimethylamido)zirconium", "HNMe₂, dimethylamine"], "structure_from": "r²SCAN+rVV10 in our DFT code relaxed it, after a search with a learned potential. In that functional the step's energy is -2.00 eV, where a negative one is downhill. That doesn't show that the step occurs, and the product may have lower forms.", "series": ["Core levels after a step on several surfaces: ZrCp(NMe₂)₃ binds at X–H and loses NMe₂ as HNMe₂, changing the surface", "Core levels after a step on amorphous HfO₂ with 6.7 OH per nm²: M(C₅H₅)(NMe₂)₃ binds at O–H and loses NMe₂ as HNMe₂, changing the central atom M", "Core levels after a step on amorphous HfO₂ with 6.7 OH per nm²: a precursor of Zr binds at O–H and loses NMe₂ as HNMe₂, changing the rest of the precursor", "Core levels after a step on amorphous HfO₂ with 6.7 OH per nm²: ZrCp(NMe₂)₃ loses one NMe₂ after another, the first as it arrives from the gas, changing the number of ligands already lost"], "slab": "The slab was cut from a glass that the learned potential PET-MAD-S 1.6 quenched from the melt, and that r²SCAN+rVV10 relaxed to zero stress. Its lower part is held, and carries three split water molecules. That potential placed the water, and annealed the slab, and r²SCAN+rVV10 then chose among several forms. Here its cell has 63 O, 28 Hf, 30 H, Zr, 9 C and 2 N in all, on 1.19 nm², which makes 0.84 of the added species per nm². This is one patch of 1.2 nm² of one glass, whose sites differ from each other and from other patches'.", "definition": "A binding energy is the energy that takes one electron out of that atom's core shell, with the other electrons relaxed and the nuclei held, as in the main line of an X-ray photoelectron spectrum (XPS). It counts from the clean face's vacuum level, with the substrate's own lines held where they are on the clean face, as spectra are aligned in practice. A measured spectrum counts from the sample's Fermi level, and so lies several eV lower, so it's the distances between the lines here, the substrate's included, that compare with one. A shift is this line less the other, so that a positive one is a higher binding energy. Its initial-state part is the change in the depth of the shell's Kohn–Sham level without a hole, and its final-state part is the rest, which is negative where the hole is better screened. Satellites, multiplets and vibrations are left out.", "method": "Plane-wave PAW DFT in VASP 6.6.1, in r²SCAN, HSE06 and PBEsol, all on that one structure, with a cutoff of 450 eV, real-space projectors, Gaussian smearing of 0.05 eV, the Γ point, and the Coulomb kernel cut off across the vacuum. The PAW files are O, Hf_sv_GW, H, Zr_sv, C and N_GW. Each energy is the difference of two self-consistent total energies, with and without the hole (ΔSCF). The hole is spherical and has no spin, and the rest of the core is frozen. The runs have no spin. The electron leaves the slab. Our own classical correction turns the thin slab, with a hole in every cell, into a thick solid with one hole. It treats the hole as a charge in a layered dielectric (after Komsa and Pasquarello, Phys. Rev. Lett. 110, 095505, 2013), whose permittivity is the slab's own answer to a field in r²SCAN. With a hole the bands' fillings are held, with few or no empty bands, so VASP's warnings of too few bands and of their order are expected. The energy is minimised until a step gains under 3 meV, or for at most 16 steps (twice, if those still gain over 30), in PBEsol from the ground state's orbitals, and then in each other functional from the last one's. That aims at the state which grows out of the ground state, though where the hole pulls an empty level down, electrons can drift into it. Charges are Bader's, from critic2, and count the hole's own. They're only a rough guide to a shift, since a hole makes its atom's basin swell, and the border between two atoms of one element moves easily. So a species' gain of Bader electrons overstates what the hole draws from the slab, most of all where its atom is bonded to the surface. A bond here is a distance within about 0.4 Å of the sum of two covalent radii.", "scale": "The calculation gives only differences, so each functional is made to match one measured line of each element, which no shift depends on: Zr 3d5/2 at 178.8 eV from the Fermi level in zirconium (as given by the X-Ray Data Booklet), with HSE06 made to match r²SCAN on ZrCl4 gas instead; N 1s at 405.52 eV in NH3 gas (as given by Jana and Herbert, 2023); C 1s at 290.84 eV in CH4 gas (as given by Wang and Chong, 2025); O 1s at 539.9 eV in H2O gas (as given by Ozaki et al., 2016); Hf 4f7/2 at 14.2 eV from the Fermi level in hafnium (as given by the X-Ray Data Booklet), with HSE06 made to match r²SCAN on HfCl4 gas instead. ", "known_errors": "Our lab check was on OH, water and small molecules on oxides, half of them on TiO₂. r²SCAN missed 14 measured shifts between two lines of one element in one sample by 0.30 eV on average, or 11% of their mean size (HSE06 by 0.31 eV and PBEsol by 0.29 eV), and by 1.1 at most, and had the right sign in 14 of the 14 of 0.2 eV or more. It missed 4 distances between lines of unlike elements by 0.34 eV on average, or 0.16% (HSE06 by 0.26 eV and PBEsol by 0.53 eV), and by 0.5 at most. That met our own marks. It had no case like this one, with such a species on this sort of substrate, so these values' errors may be larger. A transition metal's own line in a compound is less sure: r²SCAN missed 6 measured shifts of Ti, Cr, Fe and Co between gases by 0.45 eV on average, or 18% (HSE06 by 0.30 eV). The scale of Zr and Hf is set in a metallic crystal, and carries over to other materials less well. On such scales r²SCAN's binding energies of gases were off from measurements by -0.1 to +0.1 eV for Sn, -1.2 to -0.3 eV for Ti, -1.1 to -0.3 eV for Cr, +0.3 to +0.4 eV for Fe and +0.2 to +0.9 eV for Co (at most 0.3%), and no other element was tested. A distance between such a line and another element's has that error too, and shifts between like compounds should be surer. On the molecules by which we chose the PAW files, r²SCAN's shifts differed on average from those of all-electron PySCF, whose whole core relaxes, by 0.05 eV for Zr (2%; 4 molecules; 0.05 eV in the final-state part alone), 0.04 eV for N (1%; 8 molecules; 0.02 eV in the final-state part alone), 0.05 eV for C (1%; 10 molecules; 0.03 eV in the final-state part alone), 0.03 eV for O (2%; 8 molecules; 0.05 eV in the final-state part alone) and 0.04 eV for Hf (2%; 3 molecules; 0.25 eV in the final-state part alone). In tests on a few insulators and semiconductors, a line moved by 0.03 eV on average and 0.16 at most with the holes twice as far apart, at the same coverage (21 holes, in PBEsol); by 0.03 eV on average and 0.10 at most with a thicker slab (9 holes, in PBEsol); by 0.01 eV on average and 0.08 at most with a finer k-mesh (15 holes, in PBEsol); by 0.03 eV on average and 0.13 at most with a cutoff of 600 eV and exact projectors (9 holes, in r²SCAN). Between our thin slabs of one compound, the distance of the substrate's own lines from each other varies by up to about 0.4 eV (0.7 in SrTiO₃). No shift of a surface species from a free molecule was checked against measurements, and such a one also has the error of the face's vacuum level. The lines are for this coverage, and include the field of the species in the other cells. In three PBEsol tests outside metals, a quarter of the coverage moved a line by 0.14 to 0.37 eV, or 14 to 27% of the species' change to the vacuum level. A line also depends on its structure: bonds 0.02 Å shorter moved one molecule's Hf 4f by 0.22 eV.", "doubts_on_the_structure": ["Each line's atom is described by its bonds in the structure that was used."], "substrate": {"about": "Its own lines are of a hole on one atom near the clean slab's middle, which is only 6 Å under its outermost atoms, moved by their initial-state shifts to the mean of that element's atoms there.", "binding_energy_eV": {"Hf 4f7/2": {"r²SCAN": 20.53, "HSE06": 20.5, "PBEsol": 20.19}, "O 1s": {"r²SCAN": 534.35, "HSE06": 534.35, "PBEsol": 534.51}}, "standard_deviation_of_those_atoms'_levels_in_r²SCAN_eV": {"Hf": 0.2, "O": 0.3}, "electronic_permittivity_in_the_slab's_middle_in_r²SCAN": 4.4, "change_of_the_vacuum_level_from_the_clean_face's_in_r²SCAN_eV": 0.04}, "lines": [{"line": "Zr 3d5/2", "atom": "Zr1", "which_is": "Zr in C9H17N2Zr, bonded to 2 N and 5 C, and to 2 O of the surface", "atoms_like_it_with_itself": 1, "bond_lengths_ang": {"N": [2.1, 2.27], "C": [2.62, 2.62, 2.62, 2.63, 2.63], "surface O": [1.9, 2.43]}, "height_over_the_clean_face's_outermost_heavy_atom_ang": 0.5, "binding_energy_eV": {"r²SCAN": 185.45, "HSE06": 185.43, "PBEsol": 185.13}, "shifts": [{"from": "free ZrCp(NMe2)3's Zr bonded to 3 N and 5 C", "eV": {"r²SCAN": -0.01, "HSE06": 0.03, "PBEsol": -0.05}, "initial-state_part_in_r²SCAN_eV": 0.72, "final-state_part_in_r²SCAN_eV": -0.73}], "in_r²SCAN": {"bader_charge_without_and_with_the_hole_e": [2.4, 2.32], "species'_gain_of_bader_electrons_with_the_hole": 0.34, "correction_for_the_hole's_images_already_included_eV": 3.08}}, {"line": "N 1s", "atom": "N2", "which_is": "N in C9H17N2Zr, bonded to 2 C and Zr, and to Hf of the surface", "atoms_like_it_with_itself": 1, "bond_lengths_ang": {"C": [1.46, 1.47], "Zr": [2.27], "surface Hf": [2.32]}, "height_over_the_clean_face's_outermost_heavy_atom_ang": -0.8, "binding_energy_eV": {"r²SCAN": 402.29, "HSE06": 402.39, "PBEsol": 402.43}, "shifts": [{"from": "free ZrCp(NMe2)3's N bonded to 2 C and Zr (the mean of 3 such atoms, at 402.79 eV in r²SCAN, which lie from 402.59 to 402.92)", "eV": {"r²SCAN": -0.5, "HSE06": -0.42, "PBEsol": -0.56}, "initial-state_part_in_r²SCAN_eV": 0.35, "final-state_part_in_r²SCAN_eV": -0.85}], "in_r²SCAN": {"bader_charge_without_and_with_the_hole_e": [-1.28, -1.21], "species'_gain_of_bader_electrons_with_the_hole": 0.19, "correction_for_the_hole's_images_already_included_eV": 2.91}}, {"line": "C 1s", "atom": "C3", "which_is": "C in C9H17N2Zr, bonded to 3 H and N", "atoms_like_it_with_itself": 3, "bond_lengths_ang": {"H": [1.09, 1.1, 1.1], "N": [1.46]}, "height_over_the_clean_face's_outermost_heavy_atom_ang": -0.6, "binding_energy_eV": {"r²SCAN": 289.67, "HSE06": 289.7, "PBEsol": 289.59}, "shifts": [{"from": "free ZrCp(NMe2)3's C bonded to 3 H and N", "eV": {"r²SCAN": -1.14, "HSE06": -1.1, "PBEsol": -1.21}, "initial-state_part_in_r²SCAN_eV": -0.05, "final-state_part_in_r²SCAN_eV": -1.09}], "in_r²SCAN": {"bader_charge_without_and_with_the_hole_e": [0.34, -0.78], "species'_gain_of_bader_electrons_with_the_hole": 0.11, "range_of_the_like_atoms'_initial-state_shifts_from_this_one_eV": [-0.04, 0.04], "correction_for_the_hole's_images_already_included_eV": 2.91}}, {"line": "C 1s", "atom": "C4", "which_is": "C in C9H17N2Zr, bonded to 3 H and N", "atoms_like_it_with_itself": 1, "bond_lengths_ang": {"H": [1.1, 1.1, 1.1], "N": [1.47]}, "height_over_the_clean_face's_outermost_heavy_atom_ang": -0.2, "binding_energy_eV": {"r²SCAN": 290.08, "HSE06": 290.13, "PBEsol": 289.98}, "shifts": [{"from": "free ZrCp(NMe2)3's C bonded to 3 H and N", "eV": {"r²SCAN": -0.73, "HSE06": -0.68, "PBEsol": -0.82}, "initial-state_part_in_r²SCAN_eV": 0.41, "final-state_part_in_r²SCAN_eV": -1.14}], "in_r²SCAN": {"bader_charge_without_and_with_the_hole_e": [0.26, -0.82], "species'_gain_of_bader_electrons_with_the_hole": 0.13, "correction_for_the_hole's_images_already_included_eV": 2.94}}, {"line": "N 1s", "atom": "N5", "which_is": "N in C9H17N2Zr, bonded to 2 C and Zr", "atoms_like_it_with_itself": 1, "bond_lengths_ang": {"C": [1.45, 1.45], "Zr": [2.1]}, "height_over_the_clean_face's_outermost_heavy_atom_ang": 2.0, "binding_energy_eV": {"r²SCAN": 401.83, "HSE06": 401.87, "PBEsol": 402.03}, "shifts": [{"from": "free ZrCp(NMe2)3's N bonded to 2 C and Zr (the mean of 3 such atoms, at 402.79 eV in r²SCAN, which lie from 402.59 to 402.92)", "eV": {"r²SCAN": -0.96, "HSE06": -0.94, "PBEsol": -0.96}, "initial-state_part_in_r²SCAN_eV": -0.16, "final-state_part_in_r²SCAN_eV": -0.8}], "in_r²SCAN": {"bader_charge_without_and_with_the_hole_e": [-1.27, -1.2], "species'_gain_of_bader_electrons_with_the_hole": 0.18, "correction_for_the_hole's_images_already_included_eV": 3.18}}, {"line": "C 1s", "atom": "C6", "which_is": "C in C9H17N2Zr, bonded to H, 2 C and Zr", "atoms_like_it_with_itself": 5, "bond_lengths_ang": {"H": [1.08], "C": [1.41, 1.41], "Zr": [2.62]}, "height_over_the_clean_face's_outermost_heavy_atom_ang": 2.7, "binding_energy_eV": {"r²SCAN": 288.92, "HSE06": 289.04, "PBEsol": 288.97}, "shifts": [{"from": "free ZrCp(NMe2)3's C bonded to H, 2 C and Zr", "eV": {"r²SCAN": -0.92, "HSE06": -0.91, "PBEsol": -0.92}, "initial-state_part_in_r²SCAN_eV": -0.09, "final-state_part_in_r²SCAN_eV": -0.83}], "in_r²SCAN": {"bader_charge_without_and_with_the_hole_e": [-0.16, -1.25], "species'_gain_of_bader_electrons_with_the_hole": 0.15, "range_of_the_like_atoms'_initial-state_shifts_from_this_one_eV": [-0.05, 0.04], "correction_for_the_hole's_images_already_included_eV": 3.19}}, {"line": "O 1s", "atom": "O7", "which_is": "surface O bonded to H and Hf, and to Zr of the species", "atoms_like_it_with_itself": 1, "bond_lengths_ang": {"H": [0.97], "Hf": [2.16], "species Zr": [2.43]}, "hydrogen_bonds": ["accepted from O, 1.95 Å from the H"], "height_over_the_clean_face's_outermost_heavy_atom_ang": -1.7, "binding_energy_eV": {"r²SCAN": 535.85, "HSE06": 535.86, "PBEsol": 535.84}, "shifts": [{"from": "the substrate's own line", "eV": {"r²SCAN": 1.5, "HSE06": 1.51, "PBEsol": 1.33}, "initial-state_part_in_r²SCAN_eV": 0.67, "final-state_part_in_r²SCAN_eV": 0.83}], "in_r²SCAN": {"bader_charge_without_and_with_the_hole_e": [-1.33, -0.86], "correction_for_the_hole's_images_already_included_eV": 2.83}}, {"line": "Hf 4f7/2", "atom": "Hf8", "which_is": "surface Hf bonded to 6 O, and to N of the species", "atoms_like_it_with_itself": 1, "bond_lengths_ang": {"O": [2.07, 2.12, 2.13, 2.16, 2.2, 2.29], "species N": [2.32]}, "height_over_the_clean_face's_outermost_heavy_atom_ang": -3.0, "binding_energy_eV": {"r²SCAN": 20.91, "HSE06": 20.92, "PBEsol": 20.53}, "shifts": [{"from": "the substrate's own line", "eV": {"r²SCAN": 0.38, "HSE06": 0.42, "PBEsol": 0.34}, "initial-state_part_in_r²SCAN_eV": 0.4, "final-state_part_in_r²SCAN_eV": -0.02}], "in_r²SCAN": {"bader_charge_without_and_with_the_hole_e": [2.67, 2.78], "correction_for_the_hole's_images_already_included_eV": 2.7}}, {"line": "O 1s", "atom": "O9", "which_is": "surface O bonded to Hf, and to Zr of the species", "atoms_like_it_with_itself": 1, "bond_lengths_ang": {"Hf": [2.01], "species Zr": [1.9]}, "height_over_the_clean_face's_outermost_heavy_atom_ang": 0.0, "binding_energy_eV": {"r²SCAN": 534.33, "HSE06": 534.28, "PBEsol": 534.48}, "shifts": [{"from": "the substrate's own line", "eV": {"r²SCAN": -0.02, "HSE06": -0.07, "PBEsol": -0.03}, "initial-state_part_in_r²SCAN_eV": -0.06, "final-state_part_in_r²SCAN_eV": 0.04}], "in_r²SCAN": {"bader_charge_without_and_with_the_hole_e": [-1.22, -0.74], "correction_for_the_hole's_images_already_included_eV": 2.97}}], "agreement_of_the_functionals": {"shifts_whose_sign_they_agree_on": 7, "shifts_whose_sign_they_disagree_on": 0, "other_shifts_within_0.1_eV_of_zero_in_one_or_more": 2, "their_mean_span": "0.09 eV, or 14% of the shifts' mean size"}, "clean_face's_top_atoms'_binding_energies_in_r²SCAN_eV": ["O bonded to H and 2 Hf, 2.6 Å deep: 535.39", "O bonded to H and 2 Hf, 1.3 Å deep: 536.52", "Hf bonded to 6 O, 3.3 Å deep: 20.79", "O bonded to H and Hf, 1.5 Å deep: 535.20", "Hf bonded to 7 O, 3.3 Å deep: 20.74", "O bonded to 3 Hf, 3.4 Å deep: 534.43", "O bonded to 4 Hf, 3.5 Å deep: 533.94", "O bonded to 4 Hf, 3.2 Å deep: 534.44"], "structure": {"about": "In Å, with z along the outward normal. The atoms with lines are numbered, and the rest of the species and the slab's nearest atoms follow.", "cell_ang": [[11.045, 0.0, 0.0], [-0.301, 10.819, 0.0], [0.0, 0.0, 27.0]], "atoms": ["Zr1 0.00 0.00 0.00", "N2 1.80 -0.50 -1.29", "C3 2.43 -1.81 -1.08", "C4 2.68 0.54 -0.75", "N5 0.76 -1.28 1.48", "C6 -0.95 1.11 2.17", "O7 -0.08 1.05 -2.19", "Hf8 1.23 -0.06 -3.49", "O9 -1.28 -1.30 -0.55", "C -1.98 1.24 1.22", "C -1.53 2.13 0.21", "C -0.22 2.55 0.55", "C 0.13 1.93 1.76", "H -2.93 0.74 1.25", "H -2.08 2.44 -0.67", "H 0.38 3.25 0.00", "H 1.06 2.08 2.30", "H -0.97 0.48 3.05", "C 0.42 -2.69 1.58", "C 1.71 -0.95 2.52", "H 1.23 -3.35 1.24", "H 0.21 -2.96 2.62", "H -0.48 -2.90 1.00", "H 1.30 -1.17 3.52", "H 2.64 -1.52 2.42", "H 1.98 0.11 2.49", "H 2.65 -1.98 -0.02", "H 3.38 -1.87 -1.63", "H 1.77 -2.60 -1.44", "H 2.77 0.48 0.35", "H 3.70 0.46 -1.15", "H 2.31 1.54 -1.00", "H -0.99 1.06 -2.52", "H -0.62 -3.84 -0.64", "H -0.09 3.00 -2.11", "Hf -2.03 -2.09 -2.23", "O 3.30 0.09 -3.49", "O -0.35 -1.44 -3.19", "O 0.58 0.09 -5.52", "O 1.74 1.99 -4.12", "O 2.08 -2.07 -4.20", "H -3.14 0.17 -1.03", "O -3.08 3.93 -2.31", "O 0.04 3.95 -2.32", "H -3.70 4.04 -1.59", "H -0.42 -1.86 -4.12", "O -3.25 -0.26 -1.88", "O 5.58 -1.71 -3.21", "O -1.14 -3.94 -1.44", "Hf 4.01 -1.61 -4.46", "H -4.54 -2.61 -1.40", "O 5.83 1.85 -3.17", "Hf 1.18 1.89 -6.25", "O -3.86 -3.18 -1.78", "Hf 3.96 1.85 -4.29", "O -0.43 -2.52 -5.41"]}, "run_times": ["the ground state of a slab in VASP, in PBEsol and then r²SCAN and then HSE06, with its answer to a field (133 atoms): 2,471 s on 16 vCPUs (AMD EPYC).", "a core hole of a slab in VASP, in PBEsol and then r²SCAN and then HSE06, 9 runs (133 atoms): 1,462 to 2,821 s each on 16 vCPUs (AMD EPYC, Intel Xeon)."]}